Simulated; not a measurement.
{"fragment": "chd", "formula": "C6H8", "covered_by": "tmm*, 3 in the cell, or 2.9 a nm²", "abbreviations": {"tmm": "trimethylenemethane, C4H6", "chd": "1,3-cyclohexadiene, C6H8"}, "face": "Ru(0001)", "about": "Part of a network of reactions for the thermal atomic layer deposition of Ru on itself. The slab was cut from the crystal at rev-vdW-DF2's lattice (a = 2.711, c = 4.276 Å), and is 6.4 Å thick, with its lowest 50% of atoms held. In rev-vdW-DF2's tests of this slab with Cl, CO and an adatom, a finer k-mesh than the energies' moved an energy of adsorption by up to 0.01 eV (0.5%), a wider cell (where the site was the same) by 0.01 eV (0.6%), and more held layers by 0.07 eV (3.3%), where the percentages are of those energies' mean size.", "method": "Plane-wave PAW DFT in our DFT code. rev-vdW-DF2 made the structures and vibrations, from starts that learned potentials proposed, and r²SCAN+rVV10, optB88-vdW and RPBE are single points on those structures. optB88-vdW is close kin to rev-vdW-DF2, so their agreement shows little. RPBE has no dispersion, so it binds large fragments too weakly, to the slab and to each other. A star marks what is adsorbed. Energies are electronic, with no zero-point energy unless they say so. PET-MAD ran with D3 dispersion. The slab is Ru64, with its lowest 32 atoms held, in a cell of 1.02 nm² by 27.5 Å, with a dipole correction. Its k-mesh is 2×2 shifted for structures and 3×3 shifted for energies, which are extrapolated from a Gaussian smearing of 0.2 eV. Each energy had a search for lower electronic states. rev-vdW-DF2's also tested for a magnet, and the other methods have spin only where it found one. In a bond or a structure the slab's atoms are marked (s) and the layer's (l), and z is from the slab's highest atom under the layer alone. Atoms count as bonded within 1.22 times the sum of their covalent radii plus 0.1 Å, and hollows of different stacking aren't told apart. Wavenumbers are with the slab held still, so by the reduced mass the stretch of a bond to one of its atoms is too low, by up to about half where that atom is much the lighter. The layer is held still too, so the stretch of a heavy atom's bond to one of its light atoms can be several times too low. The layer's copies are spectators, and whatever the equation names is added to them. Every structure has that same count, which stay whole on the slab but are arranged anew, and its energy is taken against the layer alone, as its own search arranged it, which needn't be the lowest way. What is added can squeeze the spectators into the rest of a small cell, which can cost more than on a wide face at this coverage. Only a metal atom that is added, bare or in a complex, may bond to spectators, and not if one of its ligands is their like. Any other bond to one counts as another species, and so as another step. Whether such a layer would form, or last at a process's temperature, isn't tested here.", "the_layer_alone_in_rev-vdW-DF2": {"copies_by_their_bonds": {"C to 1 Ru (×3)": 2, "C to 1 Ru (×4)": 1}}, "known_errors": ["Against 9 binding energies of H, O and small molecules on Ru, Rh and Ir, derived from measurements, the mean absolute error was 0.33 eV (29% of the mean size) in rev-vdW-DF2, 0.49 (43%) in r²SCAN+rVV10, 0.33 (29%) in optB88-vdW and 0.29 (25%) in RPBE. In rev-vdW-DF2, all of them were too strong. RPBE's error is mostly that of NH₃ and two alkanes, which it binds too weakly or not at all. In rev-vdW-DF2, 7 differences between them of over 0.2 eV (0.61 on average) were 25% off, and 100% had the right sign. So rev-vdW-DF2 missed our pass mark (0.2 eV and 25%, with differences under 50% off and 85% right in sign). Trends between faces are barely tested. No measured case had a halogen, a precursor or a large ligand, or was on Mo or a compound.", "That check is of clean faces. Among spectators only two values were checked, water's binding among O on Ru and CO's barrier to burning among O on Rh (with 0.44 of a layer, against the measured 0.5), and the mean absolute error was 0.18 eV (20% of the mean size) in rev-vdW-DF2, 0.33 (37%) in r²SCAN+rVV10, 0.18 (21%) in optB88-vdW and 0.27 (30%) in RPBE. These are too few for a pass.", "A lower arrangement may exist. A fragment that is no step's reactant has seldom had such a start.", "Of 161 random states and tops on covered faces, a search twice as long from another seed found one lower by over 0.1 eV for 29 (18%), by 1.12 eV at most, and only a higher one for 25. It found one for 1 of the 2 that had none.", "In 14 random cases with no spin in the narrower cells, VASP's r²SCAN+rVV10 gave the saddles' heights over their two ends within 0.008 eV of this program's on average (1.0% of their mean size), and 0.04 eV at worst."], "search": "The learned potential PET-MAD relaxed 56 starts, and then 32 changes to the lowest. One more had DFT's state on the clean face, held while the spectators settled. Some were set aside, as it broke up (2 starts); a spectator broke up (2 starts). Another learned potential relaxed the lowest again. DFT relaxed 6 of the proposed structures.", "reaction": "chd(g) → chd*", "its_energy_eV": {"covered": {"rev-vdW-DF2": -0.4, "r²SCAN+rVV10": -0.46, "optB88-vdW": -0.54, "RPBE": 0.21, "range": "0.75 eV, 186% of their mean size (0.14 eV without RPBE)", "signs": "differ, but only by RPBE's"}, "clean": {"rev-vdW-DF2": -2.48, "r²SCAN+rVV10": -2.89, "optB88-vdW": -2.29, "RPBE": -0.72}}, "rise_from_the_clean_face_eV": {"rev-vdW-DF2": 2.08, "r²SCAN+rVV10": 2.43, "optB88-vdW": 1.74, "RPBE": 0.93, "range": "1.50 eV, 84% of their mean size (0.69 eV without RPBE)", "signs": "agree"}, "in_rev-vdW-DF2": {"bonded": "it lies clear of the slab", "bonded_on_the_clean_face": "C to 1 Ru (×3); C to 2 Ru; H to 1 Ru", "bonds_to_the_slab_Å": "none, and the nearest contact is 4.21 Å", "own_bonds_Å": {"C1–C3": 1.46, "C3–C5": 1.35, "C5–C7": 1.5, "C7–C10": 1.53, "C1–C13": 1.35, "C10–C13": 1.5}, "bader_charge_e": 0.01, "bader_charges_e": {"C1": -0.04, "C3": -0.03, "C5": -0.04, "C7": 0.05, "C10": 0.05, "C13": -0.04}, "work_function_eV": {"the_layer_alone": 4.04, "with_it": 4.0}, "wavenumbers_cm-1": "22 30 40 60 74 85 210 298 466 510 557 652 733 754 842 916 937 952 954 984 1004 1049 1132 1144 1164 1226 1310 1313 1357 1397 1409 1419 1574 1641 2856 2873 2964 2972 3053 3064 3077 3085", "to_the_nearest_spectators_Å": ["H8–H(l) 2.37", "H8–H(l) 2.37", "C13–H(l) 2.74"], "structure_Å": "C1 0.00 0.00 5.18; H2 0.43 0.99 4.98; C3 0.89 -1.10 5.53; H4 1.94 -0.88 5.75; C5 0.45 -2.37 5.55; H6 1.12 -3.20 5.77; C7 -0.98 -2.67 5.16; H8 -1.01 -2.84 4.07; H9 -1.32 -3.61 5.62; C10 -1.92 -1.52 5.52; H11 -2.90 -1.67 5.03; H12 -2.12 -1.52 6.61; C13 -1.34 -0.18 5.16; H14 -2.01 0.65 4.95; H(l) 0.31 -1.60 2.54; H(l) -2.47 -2.42 2.25; H(l) -2.24 -0.21 2.57"}, "notes": ["chd* is bound differently on the clean face (C to 1 Ru (×3); C to 2 Ru; H to 1 Ru), so the two faces' values are of unlike states."], "run_times": ["a search for a fragment's layers with the learned potential PET-MAD (124 atoms): 1,843 s on 16 vCPUs (AMD EPYC).", "anneals by molecular dynamics, and relaxations with a learned potential, and not DFT (94 atoms): 102 s on one shared H100.", "relaxations with a learned potential, and not DFT, 2 runs (94 to 108 atoms): 1 to 3 s each on one shared H100.", "rev-vdW-DF2 relaxation of a slab in our DFT code, 10 runs (94 to 108 atoms): 94 to 720 s each on 16 vCPUs (AMD EPYC, Intel Xeon).", "rev-vdW-DF2 single point on a slab in our DFT code, with a search for lower electronic states, 4 runs (94 to 108 atoms): 31 to 428 s each on 16 vCPUs (AMD EPYC).", "a search for a fragment's poses with the learned potential PET-MAD (78 atoms): 195 s on 16 vCPUs (AMD EPYC).", "a search for a fragment's poses among spectators with the learned potential PET-MAD (108 atoms): 552 s on 16 vCPUs (AMD EPYC).", "a search for spectators' places around a held fragment with the learned potential PET-MAD (108 atoms): 157 s on 16 vCPUs (AMD EPYC).", "r²SCAN+rVV10 single point on a slab in our DFT code, with a search for lower electronic states, 2 runs (94 to 108 atoms): 144 to 213 s each on 16 vCPUs (AMD EPYC).", "optB88-vdW single point on a slab in our DFT code, with a search for lower electronic states, 2 runs (94 to 108 atoms): 44 to 71 s each on 16 vCPUs (AMD EPYC).", "RPBE single point on a slab in our DFT code, with a search for lower electronic states, 2 runs (94 to 108 atoms): 42 to 72 s each on 16 vCPUs (AMD EPYC).", "rev-vdW-DF2 force constants of an adsorbate by finite differences in our DFT code, 3 runs (108 atoms): 640 to 867 s each on 16 vCPUs (AMD EPYC)."]}